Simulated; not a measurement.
{"formula": "Ti6CN2", "space_group": "P4_2/mnm", "property": "Raman spectrum", "method": {"name": "harmonic modes at Γ, from force constants by perturbation theory in r²SCAN", "program": "The DFT code, with our own scripts for the modes and their symmetries", "known_error": "In our tests on 8 metals, half of 23 measured Raman lines were met within 2.1%, but three were 13 to 15% off."}, "notes": ["Only a few kinds of bond are examined in naming a mode's motion, so it may also stretch others.", "The lines' areas aren't calculated.", "The k-points can move a metal's low modes far: in our tests a denser mesh raised one by half in one metal, and made a large imaginary one real in another."], "caution": "Some of these results are doubtful; see the notes after them.", "values": {"lines_allowed_by_symmetry": 16, "strongest_line_cm-1": null, "strongest_line_percent_of_area": null, "strongest_line_efficiency_1e-9_per_cm_per_sr": null, "total_efficiency_1e-9_per_cm_per_sr": null, "lines": [{"frequency_cm-1": 99, "symmetry": "B1g", "kinetic_energy_and_motion": "Ti 100%"}, {"frequency_cm-1": 177, "symmetry": "Eg", "kinetic_energy_and_motion": "Ti 90%"}, {"frequency_cm-1": 224, "symmetry": "B1g", "kinetic_energy_and_motion": "Ti 100%"}, {"frequency_cm-1": 247, "symmetry": "Eg", "kinetic_energy_and_motion": "Ti 93%"}, {"frequency_cm-1": 255, "symmetry": "A1g", "kinetic_energy_and_motion": "Ti 93%"}, {"frequency_cm-1": 263, "symmetry": "B2g", "kinetic_energy_and_motion": "Ti 98%"}, {"frequency_cm-1": 264, "symmetry": "Eg", "kinetic_energy_and_motion": "Ti 99%"}, {"frequency_cm-1": 279, "symmetry": "Eg", "kinetic_energy_and_motion": "Ti 93%"}, {"frequency_cm-1": 318, "symmetry": "A1g", "kinetic_energy_and_motion": "Ti 100%"}, {"frequency_cm-1": 339, "symmetry": "B2g", "kinetic_energy_and_motion": "Ti 95%"}, {"frequency_cm-1": 394, "symmetry": "A1g", "kinetic_energy_and_motion": "Ti 97%"}, {"frequency_cm-1": 416, "symmetry": "B2g", "kinetic_energy_and_motion": "Ti 100%"}, {"frequency_cm-1": 534, "symmetry": "Eg", "kinetic_energy_and_motion": "N 85%; stretches Ti–N"}, {"frequency_cm-1": 576, "symmetry": "Eg", "kinetic_energy_and_motion": "N 90%; stretches Ti–N"}, {"frequency_cm-1": 593, "symmetry": "B2g", "kinetic_energy_and_motion": "N 93%; stretches Ti–N"}, {"frequency_cm-1": 609, "symmetry": "A1g", "kinetic_energy_and_motion": "N 91%; stretches Ti–N"}], "optical_modes_by_where_symmetry_allows_them": {"Raman": "4A1g + 2B1g + 4B2g + 6Eg", "infrared": "4A2u + 8Eu", "neither Raman nor infrared": "A1u + 2A2g + 5B1u + B2u"}}, "structure": {"cell": {"a": 4.958, "c": 9.179}, "sites": [["Ti", "4f", 0.2983, 0.2983, 0], ["Ti", "8j", 0.2972, 0.2972, 0.3302], ["C", "2a", 0, 0, 0], ["N", "4e", 0, 0, 0.3344]], "relaxed_in": "r²SCAN", "starting_structure": "a calculated one from the Alexandria database"}, "ground_state": {"method": "r²SCAN", "program": "dft", "energy_above_hull_meV_per_atom": 0, "magnetic_order": "none"}, "notes_on_the_results": {"notes": ["In r²SCAN the crystal has no gap, so any laser would be in resonance.", "A separate calculation of its harmonic spectrum, by frozen waves, found no imaginary mode at its own wavevectors."]}, "run_times": {"this_property": ["r²SCAN DFPT Γ-point phonons with their ground state (18 atoms, 384 k-points): 18 min on 16 vCPUs (AMD EPYC)."]}}